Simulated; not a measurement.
{"formula": "Ta4CoB", "space_group": "P4/mcc", "property": "relaxed structure and formation energy", "method": {"name": "r²SCAN", "program": "dft", "known_error": "On alloys and other crystals with few anions or none in our tests, it missed measured formation enthalpies by 0.05 eV per atom and volumes by 1.5% on average. Its competing phases and elements may have used any of our builds. Put on one zero, their energies agreed within 0.13 meV per atom in nine of ten, but about one magnetic run in fifty ended in another state."}, "notes": ["A learned potential took the relaxation's first steps, and DFT finished it. No distortion of lower symmetry was looked for, except any that an order of spins or orbitals brings, so the crystal may be unstable against one.", "The values with spin–orbit coupling rest on a further run, with no atom moved. All the others leave it out.", "The hull is built from a list of measured and predicted phases of these elements, in the same method. Most of those were relaxed by a learned potential and then loosely by DFT, which in a few left the potential's cell as it was.", "In our tests the cohesive energies of 22 transition metals missed by 0.4 eV per atom on average, and a compound carries its elements' errors in proportion.", "The states at the Fermi level are averaged over about 0.1 eV.", "The formation energy is relative to bcc Ta, ferromagnetic fcc Co (lower in r²SCAN than its usual form) and α-rhombohedral B.", "Our list of phases has no other structure of this formula, so none was compared.", "r²SCAN puts the magnetic metals Cr, Fe and Co too low in energy beside many of their compounds, so one that has been made can seem unstable, most of all where that element is among its competing phases. In our tests, the formation energies of CoSb, Co₂P, Zr₂Co, HfCo₂, FeGe, FeSi and Cr₃Si lay about 0.1 to 0.2 eV per atom above measured ones, but those of Pt's alloys with Cr or Fe (CrPt₃, FePt, FePt₃ and Fe₃Pt) lay about as far below."], "structure": {"cell": {"a": 5.934, "c": 4.93}, "sites": [["Ta", "8m", 0.1711, 0.3453, 0], ["Co", "2a", 0, 0, 0.25], ["B", "2c", 0.5, 0.5, 0.25]], "relaxed_in": "r²SCAN", "before_relaxation": {"source": "a guess, made by putting other elements into a structure that a learned potential had relaxed, and scaling its cell", "space_group": "P4/mcc", "cell": {"a": 5.992, "c": 4.899}, "sites": [["Ta", "8m", 0.174, 0.3495, 0], ["Co", "2a", 0, 0, 0.25], ["B", "2c", 0.5, 0.5, 0.25]]}}, "values": {"formation_energy_eV_per_atom": -0.34, "energy_above_hull_meV_per_atom": 60, "cohesive_energy_eV_per_atom": 7.46, "band_gap_eV": 0.0, "states_at_fermi_level_per_eV_per_atom": 0.65, "unenhanced_sommerfeld_coefficient_mJ_per_K2_per_mol_of_atoms": 1.53, "density_g_per_cm3": 15.18, "volume_Å3_per_atom": 14.47, "magnetic_order": "none", "formation_energy_with_spin_orbit_eV_per_atom": -0.35, "band_gap_with_spin_orbit_eV": 0.0, "states_at_fermi_level_with_spin_orbit_per_eV_per_atom": 0.61, "dimensions_of_bonding": 3, "is_polar": false, "nearest_neighbours_Å": {"B–B": 2.47, "Co–Co": 2.47, "Ta–B": 2.48}, "neighbours": {"Ta": "2 B at 2.48 Å, 2 Co at 2.60 Å and 11 Ta at 2.74 to 3.23 Å", "Co": "2 Co at 2.47 Å and 8 Ta at 2.60 Å", "B": "2 B at 2.47 Å and 8 Ta at 2.48 Å"}, "lowest_mixture_of_other_formulas": [{"formula": "Ta2Co", "space_group": "I4/mcm", "share_of_atoms": 0.5, "formation_energy_eV_per_atom": -0.18, "structure_is_from": "the Materials Project"}, {"formula": "Ta3B2", "space_group": "P4/mbm", "share_of_atoms": 0.417, "formation_energy_eV_per_atom": -0.741, "structure_is_from": "the Materials Project"}, {"formula": "Ta", "space_group": "P-42_1m", "share_of_atoms": 0.083, "formation_energy_eV_per_atom": -0.01, "lies_below_the_elements_reference": true, "structure_is_from": "the Materials Project"}], "energy_above_that_mixture_meV_per_atom": 60}, "notes_on_the_results": {"notes": ["No lower state came from starting with parallel or opposed spins."]}, "run_times": {"relaxation_and_ground_state": ["The learned potential PET-OMat, first guess at the structure, which DFT may not use (12 atoms): 7 s on 4 vCPUs (Intel Xeon).", "r²SCAN single point, 9 runs (12 atoms): from 9 s (200 k-points, light settings) to 30 s (180 k-points, spin-polarised, light settings) on 4 vCPUs (AMD EPYC), summing to 2.1 min.", "r²SCAN single point, 4 runs (24 atoms, spin-polarised, light settings): from 9 s (90 k-points) to 16 s (100 k-points) on 16 vCPUs (AMD EPYC), summing to 49 s.", "r²SCAN relaxation (12 atoms, 250 k-points, 5 steps): 11 s on 16 vCPUs (AMD EPYC).", "r²SCAN single point with band energies (12 atoms, 250 k-points, bands at 138 k-points): 12 s on 16 vCPUs (AMD EPYC).", "r²SCAN single point with density of states (12 atoms, 108 k-points, 864-point k-mesh for the density of states): 18 s on 4 vCPUs (AMD EPYC).", "r²SCAN+SOC single point with density of states (12 atoms, 108 k-points, 864-point k-mesh for the density of states): 21 s on 16 vCPUs (AMD EPYC).", "Together these used 35 vCPU-minutes."]}}